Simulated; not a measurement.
{"formula": "LaIr4Si2", "space_group": "P4_2/mnm", "property": "electric field gradients and quadrupole couplings", "method": {"name": "r²SCAN", "program": "dft", "known_error": "These runs use's own PAW data, which differ from the ground state's."}, "notes": ["The gradients are for atoms at rest. Vzz is the tensor's principal value of largest size. A coupling is the size of eQVzz/h, for the isotope's tabulated quadrupole moment Q (Stone, IAEA, INDC(NDS)-0833, 2021).", "Spin–orbit coupling is left out, which can move the gradients at and beside Ir. In our tests it moved some heavy elements' by next to nothing, and Bi's in Bi₂Se₃ by over half."], "caution": "Some of these results are doubtful; see the notes after them.", "structure": {"cell": {"a": 7.696, "c": 3.846}, "sites": [["La", "2a", 0, 0, 0], ["Ir", "8i", 0.1616, 0.5759, 0], ["Si", "4f", 0.2721, 0.2721, 0]], "relaxed_in": "r²SCAN", "starting_structure": "a calculated one from the Alexandria database"}, "values": {"sites": {"La": {"Vzz_1e21_V_per_m2": -8.37, "asymmetry": 0.42, "isotope": "139La", "quadrupole_coupling_size_MHz": 41.7, "highest_NQR_line_MHz": 8.78}, "Ir": {"Vzz_1e21_V_per_m2": -12.4, "asymmetry": 0.23, "Vzz_axis": "at right angles to c (towards a neighbouring Ir)", "isotope": "191Ir", "quadrupole_coupling_size_MHz": 244, "highest_NQR_line_MHz": 123}, "Si": {"Vzz_1e21_V_per_m2": 2.14, "asymmetry": 0.11}}}, "ground_state": {"method": "r²SCAN", "program": "dft", "energy_above_hull_meV_per_atom": 95, "magnetic_order": "none"}, "notes_on_the_results": {"notes": ["By Löwdin's projections in the DFT code, Ir's d orbitals hold 7.99 electrons, and dxy + dx²−y² − (dxz + dyz)/2 − dz² is −0.01, with z along the axis of Vzz. These counts move charge from anions to cations, so they compare only between sites with like neighbours, and to about 0.03 electron. A positive imbalance makes Vzz more positive, but uneven p orbitals, which aren't counted, often outweigh it.", "The gradient at Ir is less sure than the known error says.", "At La and Si, a coarser mesh of k-points may change the gradient by up to a quarter, or by 0.04 × 10²¹ V/m² where it is small."]}, "run_times": {"this_property": ["r²SCAN single point with electric field gradients (14 atoms, 792 k-points): 70 s on 4 vCPUs (Intel Xeon).", "r²SCAN single point with electric field gradients on a coarser k-mesh as a check (14 atoms, 400 k-points): 40 s on 4 vCPUs (Intel Xeon).", "r²SCAN single point (14 atoms, 400 k-points): 49 s on 4 vCPUs (Intel Xeon).", "Together these used 11 vCPU-minutes."]}}